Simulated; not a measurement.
{"formula": "GaAs", "space_group": "F-43m", "property": "point defect", "of": {"defect": "Er on Ga's site"}, "method": {"name": "r²SCAN supercell at one k-point, searched from several starting structures in PBEsol, corrected for its size, and set against HSE06's band edges, with the energies of the states that are stable or nearly so from a larger supercell of 128 atoms, with the 4f electrons of Er held in the core, as many as Er³⁺ has", "program": "VASP 6.6.1, with our DFT code for the band edges and the permittivity, and pydefect 0.10.1 for the correction", "known_error": "This sort of defect wasn't checked systematically, but donors' levels deeper than 0.1 eV were 0.4 eV from measured ones on average, and anion vacancies' 0.6 eV; any level at which the 4f shell of Er gains or loses an electron is missing, and so is any charge that needs one; formation energies were 0.5 eV off for Schottky and Frenkel pairs, nearly all in halides, and a like calculation of neutral oxygen vacancies was 0.8 eV off; those tests had no larger supercell."}, "notes": ["The 4f electrons of Er are held in the core, so any band edge, level or trapping that they would bring is left out."], "caution": "Some of these results are doubtful; see the notes after them.", "structure": {"cell": {"a": 5.666}, "sites": [["Ga", "4a", 0, 0, 0], ["As", "4c", 0.25, 0.25, 0.25]], "relaxed_in": "r²SCAN", "starting_structure": "a measured one from the Crystallography Open Database"}, "values": {"host_band_gap_eV": 1.35, "stable_charges": [0], "transition_levels": [], "formation_energy_with_fermi_level_at_valence_band_top_eV": {"+2": 2.99, "+1": 2.38, "0": 2.25}, "formation_energy_with_fermi_level_in_mid_gap_eV": 2.25, "growth_for_these_energies": {"favours_the_defect": "most", "chemical_potentials_from_elements_at_0_K_eV": {"Er": -2.69, "Ga": 0.0}, "in_equilibrium_with": ["solid ErAs from the Materials Project"]}}, "ground_state": {"method": "r²SCAN", "program": "our DFT code", "energy_above_hull_meV_per_atom": 0, "magnetic_order": "none"}, "notes_on_the_results": {"notes": ["Charges from +2 to −2 were calculated, in a supercell of 54 atoms whose images lie 12.0 Å apart. There, at one mean-value k-point, away from Γ, VASP relaxed 19 defect structures with PBEsol, and then, with r²SCAN, the best at each charge that the defect held. A relaxation stops, often at its first step in the second functional, once it is predicted to gain under 4 meV more in the first or 8 meV in the second, and that gain is counted. One that runs out of steps may have up to 50 meV left. The size correction (after Kumagai and Oba) uses a static permittivity of 13.6.", "Aligned by the mean electrostatic potential, HSE06's valence-band top lies 0.16 eV below r²SCAN's, and its conduction-band bottom 0.25 eV above r²SCAN's, whose gap is 0.94 eV with the supercell's settings. Unless it is said below, a deep level stays put while those edges move, so its depth changes by that edge's shift.", "With r²SCAN, VASP also relaxed the states that are stable or nearly so in a larger supercell, of 128 atoms whose images lie 16.0 Å apart, and corrected them likewise. That changed their energies by −0.22 eV at +1 and −0.12 eV at 0. The results include those changes, while the structures and any other state's energy are the first cell's. Counting from the valence-band top, the first cell alone gave no level in the gap. A still larger cell might move the formation energy by up to as much again, either way.", "The defect is neutral at every Fermi level, with no level in the gap. No positive state was found to be stable in the gap (though the crossing (+1/0) lies only 0.13 eV inside the valence band).", "At a charge of 0, it has 4 As at 2.65 to 2.70 Å, where Ga had 4 As at 2.45 Å.", "At a charge of +2 it or the atoms near it can rearrange, but the best such structure that was found misses being stable by 0.74 eV where it comes nearest: it has 4 As at 2.70 to 2.82 Å, where Ga had 4 As at 2.45 Å, and lies 0.9 Å off the site.", "With the Fermi level at the valence-band top, the formation energy is 5.26 eV at a charge of −1 and 7.73 eV at −2. By these runs those charges are never stable, and in a larger cell the defect may not keep them.", "At a charge of +1, where it isn't stable, the last carriers may be the band's own, which only so small a cell holds near the defect. An electron that might trap itself beside it wasn't sought. Only the nearest neighbours are listed, so longer bonds may be left out.", "The functionals r²SCAN, HSE06 and DD-RSH-CAM agree that this defect stays neutral, with no donor or acceptor level. Further charges may be stable in DD-RSH-CAM. These results aren't independent: each hybrid starts from r²SCAN's structures and spins and tries no other charge, and r²SCAN takes HSE06's band edges.", "Across a series of dopants on Ga's site in this crystal, r²SCAN, HSE06 and DD-RSH-CAM mostly agree on the trend of the levels that all three give as values. Among 19 dopants, 142 pairs of those levels have the same charges and lie at least 5% of the gap apart in some functional, and all three put 128 of these pairs in the same order. That leaves out any level that one of them doesn't settle, on which they may agree less. On whether a dopant can turn positive, negative, both or neither anywhere in the gap, they agree for 26 of the 29 whose stable charges all three give.", "The remaining notes are on the crystal's structure and ground state.", "At its size, the gap in r²SCAN is typically 20 to 40% too narrow, by our tests, and can be under half the real one."]}, "run_times": {"this_property": ["Our DFT code, r²SCAN single point (2 atoms, 6×6×6 k-mesh): 3 s on 4 vCPUs (AMD EPYC).", "Our DFT code, HSE06 single point with band energies (2 atoms, 7×7×7 k-mesh, bands at 1 k-point): 8 s on 16 vCPUs (AMD EPYC).", "Our DFT code, r²SCAN single point with band energies (2 atoms, 7×7×7 k-mesh, bands at 4 k-points): 4 s on 4 vCPUs (AMD EPYC).", "Our DFT code, r²SCAN DFPT Γ-point phonons, permittivity and Born charges with their ground state (2 atoms, 8×8×8 k-mesh, further k-points of its own for the field's response): 16 s on 4 vCPUs (Intel Xeon).", "pydefect, finite-size charge corrections, 22 runs: 2 to 4 s each on 4 vCPUs (Intel Xeon), summing to 47 s.", "Its runs, timed or not, include those on the perfect crystal, and any on an element, but not those behind its hull of competing phases."]}}